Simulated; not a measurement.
{"formula": "Ca10V6O25", "space_group": "P-6", "property": "orbital make-up of the electronic states", "method": {"name": "r²SCAN, with Löwdin's projections of the states", "program": "our DFT code", "known_error": "In our tests on 61 crystals, our DFT code and VASP agreed within 0.05 eV on a centre and 1 point on a share nine times in ten, but another choice of orbitals often changes a share by 10 to 60% of itself, and typically moves a centre by 0.1 eV, or by 0.3 for an early metal's d and 0.7 for a metal's p."}, "notes": ["Our DFT code projects the states on free atoms' orbitals, made orthogonal by Löwdin's method, and our own script averages over energy, so counts and shares are approximate.", "A shell's centre is the mean energy of the middle 80% of its filled states, over all its element's atoms, and its marks are the means around their 10% and 90% points. Its count includes its share of the bonds, so a formally empty shell has one too.", "What a shell has below the lowest energy that is counted, as in the 2s bands of N, O and F, is left out, so its count can be short.", "Energies are from the valence-band top, and states are counted down to −12 eV. A shell may have gaps between its marks, so its centre is a mean and needn't be a level. Weight in a distant band can pull a mark far out, and the centre too.", "The shares of the highest filled and the lowest empty state are means over any states that are degenerate with them. Those within 0.3 eV can differ, since a flatter band nearby can outweigh that state.", "The rest of the states lies in shells that aren't named, such as most elements' outer s, or in no orbital, as between the atoms. Most metals' empty p shells aren't projected on, so their neighbours' counts and shares take in part of that weight.", "The empty d shell of Ca is projected on for the shares, and not for the counts.", "The d shell of Ca is wide enough to take in part of the neighbours' states, so its weight in the filled states can be too high.", "The remaining notes are on the crystal's structure and ground state.", "In our tests on thirteen oxides of pentavalent V, the gap in r²SCAN was from 13% narrower than the measured one to 30% wider, and more often wider."], "caution": "The crystal's structure or ground state is in some doubt; see the notes after the results.", "structure": {"cell": {"a": 9.944, "c": 6.86}, "sites": [["Ca", "2g", 0, 0, 0.2448], ["Ca", "2h", "1/3", "2/3", 0.2512], ["Ca", "3j", 0.4591, 0.1013, 0], ["Ca", "3k", 0.3834, 0.3233, 0.5], ["V", "3j", 0.0862, 0.72, 0], ["V", "3k", 0.0264, 0.3044, 0.5], ["O", "1e", "2/3", "1/3", 0], ["O", "3j", 0.0241, 0.8504, 0], ["O", "3j", 0.19, 0.4749, 0], ["O", "3k", 0.076, 0.8802, 0.5], ["O", "3k", 0.1582, 0.4981, 0.5], ["O", "6l", 0.0215, 0.6002, 0.1979], ["O", "6l", 0.3436, 0.097, 0.3069]], "relaxed_in": "r²SCAN", "starting_structure": "a calculated one from the Materials Project"}, "values": {"filled_shells": {"V 3d": {"electrons_per_atom": 3.0, "centre_eV": -4.24, "lower_mark_eV": -4.8, "upper_mark_eV": -3.4}, "O 2p": {"electrons_per_atom": 5.0, "centre_eV": -3.06, "lower_mark_eV": -4.6, "upper_mark_eV": -1.5}}, "shares_within_0.3_eV_of_the_valence_band_top_percent": {"O 2p": 85, "Ca 3d": 11, "the rest": 4}, "shares_within_0.3_eV_of_the_conduction_band_bottom_percent": {"V 3d": 68, "O 2p": 24, "Ca 3d": 4, "the rest": 4}, "shares_of_the_highest_filled_state_percent": {"O 2p": 87, "Ca 3d": 11, "the rest": 2}, "shares_of_the_lowest_empty_state_percent": {"V 3d": 70, "O 2p": 20, "Ca 3d": 6, "the rest": 4}}, "ground_state": {"method": "r²SCAN", "program": "our DFT code", "energy_above_hull_meV_per_atom": 0, "magnetic_order": "none"}, "notes_on_the_results": {"notes": ["The remaining notes are on the crystal's structure and ground state.", "The crystal's relaxation began in space group P3 with 41 atoms in the primitive cell, and ended within 0.03 Å of the higher symmetry of space group P-6.", "Learned potentials relaxed some other structures of this formula and put them higher, and DFT didn't calculate them, so one may still be lower."]}, "run_times": {"this_property": ["Our DFT code, r²SCAN single point with density of states, 2 runs (41 atoms, 36 k-points, 392-point k-mesh for the density of states): 3.0 to 3.3 min each on 16 vCPUs (AMD EPYC).", "Of these, the runs added for the analysis of the shells (methods run: r²SCAN) used 47 vCPU-minutes.", "Of these, the runs added for the analysis of the band edges (methods run: r²SCAN) used 53 vCPU-minutes.", "A calculation may also rest on runs that weren't added for it."]}}